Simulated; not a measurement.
{"formula": "Sb2Te3", "space_group": "R-3m", "property": "an insulator's gap by self-consistent GW, with excitons in the screening", "method": {"name": "QSGW with the vertex, starting from the crystal as relaxed in r²SCAN+rVV10", "program": "VASP 6.6.1; our DFT code", "as_run": ["QSGW with the vertex, by VASP on top of our DFT code's G₀W₀, on the structure that r²SCAN+rVV10 relaxed in our DFT code, without spin–orbit coupling or phonons. Starting from HSE06, the levels and orbitals are iterated in both G and the screening, first plainly and then with the attraction between electrons and holes in the screening."], "by_quantity": ["band gap, least direct gap: QSGW with the vertex"], "in_general": "Quasiparticle self-consistent GW, with a vertex that adds the attraction between electrons and holes to its screening, and so removes most of plain QSGW's excess. A like method missed measured gaps by 0.3 eV on average over 101 crystals (Großmann and colleagues, 2025). Spin–orbit coupling and phonons, which both narrow gaps, are left out. Our DFT code calculates the first step and VASP the further cycles. Our own scripts extrapolate the first step in plane waves and k-points, add the cycles' change, corrected for their coarse mesh, and interpolate onto denser bands."}, "notes": ["QSGW with the vertex, by VASP on top of our DFT code's G₀W₀, on the structure that r²SCAN+rVV10 relaxed in our DFT code, without spin–orbit coupling or phonons. Starting from HSE06, the levels and orbitals are iterated in both G and the screening, first plainly and then with the attraction between electrons and holes in the screening.", "Spin–orbit coupling on Sb and Te can narrow the gap by tenths of an eV or more where their p or d states form a band edge, above all a degenerate one."], "structure": {"cell": {"a": 4.284, "c": 31}, "sites": [["Sb", "6c", 0, 0, 0.3971], ["Te", "3a", 0, 0, 0], ["Te", "6c", 0, 0, 0.2148]], "relaxed_in": "r²SCAN+rVV10", "starting_structure": "a measured one from the Crystallography Open Database"}, "values": {"band_gap_by_QSGW_with_the_vertex_in_eV": 0.48, "least_direct_gap_by_QSGW_with_the_vertex_in_eV": 0.48}, "notes_on_the_results": {"notes": ["Band gap by QSGW with the vertex: 0.48 eV, direct, at Γ.", "Between the two edge states HSE06 gives a gap of 0.43 eV, one step of GW from it gives 0.50, QSGW gives 0.49 and QSGW with the vertex gives 0.48."], "on_the_method": {"caveats": ["The vertex's step is from 16 k-points, with 14 filled bands and 44 empty ones. The numerical error is about ±0.19 eV, its largest part from the wide broadening with which the cycles were run."], "uncertainty_of_the_calculation": {"band gap": "0.19 eV"}}}, "run_times": {"this_calculation": ["Our DFT code, G₀W₀@HSE06 quasiparticle energies with their ground state, 5 runs (5 atoms): from 49 s (4 k-points, 446 bands, 105 eV screening cutoff) to 7.2 min (100 k-points, 412 bands, 100 eV screening cutoff) on 16 vCPUs (Intel Xeon), summing to 23 min.", "Our DFT code, G₀W₀@HSE06 quasiparticle energies with their ground state (5 atoms, 4 k-points, 412 bands, 100 eV screening cutoff): 56 s on 4 vCPUs (Intel Xeon).", "Our DFT code, r²SCAN+rVV10 single point with band energies, 2 runs (5 atoms, 169 k-points): 7 s (bands at 2 k-points) and 8 s (bands at 16 k-points) on 4 vCPUs (Intel Xeon)."]}}